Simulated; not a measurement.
{"property": "capture of carriers at a defect's level", "host": "zinc-blende GaAs", "formula": "GaAs", "space_group": "F-43m", "defect": "an interstitial As", "symbol": "As_i", "level": "(+1/0)", "method": "Every value is calculated by DFT, and not measured, in our plane-wave PAW DFT code. Each is under its method's name: the screened hybrid HSE06; DD-r²SCAN, which is r²SCAN with a share of 1/ε∞ = 0.086 of unscreened exact exchange; the middle-range hybrid HISS; or plain r²SCAN, whose gap is too narrow. The cell has 216 sites, on r²SCAN's lattice, with one mean-value k-point and smooth cutoffs centred on 300 eV (HSE06 and HISS) and 360 eV (DD-r²SCAN and r²SCAN). The defect's runs and the band edges take large frozen cores for As. Each charge's start came from a search of many sites, shapes and spins in r²SCAN and HSE06. HSE06 relaxed those starts. To find two states that a downhill path joins, one charge's structure is then given the other charge and relaxed. Each method relaxed both states at those spins, and followed each along the line through the minima, with closed shells kept unpolarised. Lower electronic states were searched for at both minima's structures, and not at the other points. The points take a looser SCF tolerance than the default, which moved a test's energy by under 0.2 meV. Where the carrier leaves its orbital on the defect, the difference of the two curves is extended as a straight line. Levels have Kumagai and Oba's correction (Phys. Rev. B 89, 195205), and count from that method's own band edges. The ions beyond the cell are added, as a second vibration that a point charge displaces, to the relaxation energies, Huang–Rhys factors, light, barriers and cross-sections. Cross-sections follow Alkauskas, Yan and Van de Walle (Phys. Rev. B 90, 075202), on each method's anharmonic curves. All take HSE06's electron–phonon coupling with the bands within 26 meV of the edge, uncorrected for the cell's charge, and a point charge's Sommerfeld factor at HSE06's harmonic mean mass. That analysis is by our own code. There is no spin–orbit coupling, dispersion term, vibrational entropy or narrowing of the gap by vibrations.", "lab_check": {"result": "This kind missed most of the marks that were set before it was compared with measurements. Only its levels passed. The figures are HSE06's, mostly for Si, Ge and GaN, and no gate oxide or silicon nitride was checked.", "levels": "Passed in HSE06 and DD-r²SCAN, and missed in the other two. 55 of 57 were found, and missed by 0.13 eV on average (10% of the gap), and by up to 0.67. DD-r²SCAN's missed by 0.13, HISS's by 0.18 and r²SCAN's by 0.28. Differences within a host missed by 0.14 eV, which is 90% of their mean size, though those over 0.2 eV had the right sign in 93% of pairs. The only three in oxides (Ga₂O₃ and ZnO) were all about 0.4 eV too shallow (34 to 71% of their depth). HSE06's gaps of GaN and AlN are 8% too narrow, and the other hybrids' 5 to 16% too wide. Oxides' gaps may be further off.", "relaxation_energies": "Missed. 20 were too large by 0.17 eV on average (53% of the measured mean), as an offset and not a factor, and the other hybrids' were larger still. In GaN about 0.07 eV of that comes from how the measured ones are defined. Changes within a host were good to 28%, and those over 0.1 eV had the right sign in 96% of pairs. Ten phonon energies were 37% too low, largely as they leave out the ions beyond the cell.", "light": "Missed. All 16 energies were too low, by 0.45 eV on average (17%; DD-r²SCAN's missed by 12% and HISS's by 11%) and by up to 1.3 in ZnO, though changes over 0.2 eV within a host all had the right sign. Ten widths in GaN were within 11% on average, but their order was unreliable.", "cross_sections": "Missed badly. 30 of 44 got a value. The 16 that release under three times their relaxation energy were off by a median factor of 10, and by up to 10⁵. The other 14 were off by a median factor of about 6,000, and by up to 10¹⁰ or more, nearly all too low, as were all 7 at attractive centres.", "barriers": "Missed. The cross-sections' own had a value for only 11, which missed by 0.02 eV on average, or as much as their size. Of the 16 classical barriers on the curves, 8 were under 0.1 eV, and the rest were 0.12 to 2.3 eV. So a high barrier or a small cross-section here doesn't show that the real capture is slow."}, "known_error": "A random sample, of 69 levels of 25 defects, was repeated in HSE06 in a cell about twice as large, at one k-point. In gaps over 2 eV the levels moved by 0.3% of the gap on average, the relaxation energies by 1.5% of their mean and the barriers by 5% of theirs. In narrower gaps those were 1.3%, 7% and 27%, the last mostly in a few cases. Cross-sections typically moved under twofold, but at worst by over 10⁵ (in Ge). By the later, fuller set of those repeats, about one in nine distances between the minima, and one in seven Huang–Rhys factors, moved by 10% or more. Searching 26 crossings in all coordinates changed their barriers by about 20% of their mean, and lowered 5 by over 0.1 eV. In a small cell, VASP's HSE06 repeated 172 sums of the two relaxation energies to 0.3% of their mean in the wider gaps, and to 0.5% in the narrower. In one more it ended in another electronic state, and was 55% higher. A barrier that rests on an extended curve is rough. Searching 47 defects again, with three times the random moves, found a state that was over 0.1 eV lower at 5 of their 154 stable charges (3%), all in oxides.", "definitions": "Q is the mass-weighted distance along the straight line from the higher charge's minimum (x = 0) to the lower's (x = 1). A charge's relaxation energy is its energy at the other's structure above its own minimum. Its phonon energy is from the cell's curvature along Q about that minimum, and its Huang–Rhys factor counts the phonons in its relaxation. A barrier on the curves is the least classical energy at which the two states meet, with the carrier at its band's edge. Tunnelling or a crossing off the line can make a real activation energy far lower, and a repulsive centre's field adds to it. Marcus's is (released − λ)²/4λ, for the mean relaxation energy λ, where the two are within twofold. A capture is inverted if it releases more than the final charge's relaxation energy. Light's energies are vertical ones, between the level and that band's edge. They're given where they lie in the gap and both charges keep the carrier on the defect, and don't show that it glows. A width is at half height, for a Gaussian. It takes one vibration along the line for all those in the cell, and so is narrower than they would give wherever soft and stiff ones both take part. A cross-section is for direct capture by many phonons alone, into one final structure, and is the coefficient over √(3kT/m), with the density-of-states mass. It leaves out capture through excited or hydrogen-like states, other vibrations, Auger capture and light, so a real one can be far larger. The carrier is taken to be in its band, though many oxides trap holes by themselves. A host's atom between the sites, with an empty site beside it, has sometimes just swung aside by about 1 Å, with its bonds whole. A small v is a vacancy.", "notes_with_values_in_HSE06_unless_they_name_another_method": ["Some of these results are doubtful; see the notes after them."], "band_gap_eV": {"HSE06": 1.35, "DD-r²SCAN": 1.35, "HISS": 1.72, "r²SCAN": 0.96}, "level_above_valence_band_eV": {"HSE06": 1.04, "DD-r²SCAN": 0.99, "HISS": 1.2, "r²SCAN": 0.8}, "distance_between_the_minima_u½Å": {"HSE06": 13.49, "DD-r²SCAN": 13.5, "HISS": 13.33, "r²SCAN": 13.52}, "longest_move_of_an_atom_Å": {"HSE06": 0.76, "DD-r²SCAN": 0.76, "HISS": 0.76, "r²SCAN": 0.76}, "part_of_each_relaxation_energy_from_ions_beyond_the_cell_eV": 0.01, "states": [{"charge": 1, "net_spin_μB": 0, "structure_in_HSE06": "One As lies between the sites, with 1 Ga at 2.31 Å and 2 As at 2.42 Å. Of the host's other atoms, these have drawn apart: As–Ga from 2.45 to 3.48 Å and As–Ga from 2.45 to 3.48 Å.", "relaxation_energy_eV": {"HSE06": 0.75, "DD-r²SCAN": 0.76, "HISS": 0.87, "r²SCAN": 0.7}, "phonon_energy_meV": {"HSE06": 13, "DD-r²SCAN": 13, "HISS": 14, "r²SCAN": 12}, "Huang_Rhys_factor": {"HSE06": 59.0, "DD-r²SCAN": 59.0, "HISS": 64.0, "r²SCAN": 56.0}}, {"charge": 0, "net_spin_μB": 1, "structure_in_HSE06": "One As lies between the sites, with 2 Ga at 2.30 to 2.71 Å and 1 As at 2.34 Å. Of the host's other atoms, these have drawn apart: As–Ga from 2.45 to 3.98 Å.", "relaxation_is_a_rough_one_from_an_extended_curve_in": "HSE06, DD-r²SCAN, HISS and r²SCAN", "relaxation_energy_eV": {"HSE06": 0.59, "DD-r²SCAN": 0.59, "HISS": 0.69, "r²SCAN": 0.6}, "phonon_energy_meV": {"HSE06": 14, "DD-r²SCAN": 14, "HISS": 14, "r²SCAN": 13}, "Huang_Rhys_factor": {"HSE06": 43.0, "DD-r²SCAN": 43.0, "HISS": 47.0, "r²SCAN": 44.0}}], "electron_capture": {"reaction": "As_i(+1) + e⁻ → As_i(0)", "centre": "attractive", "energy_released_eV": {"HSE06": 0.3, "DD-r²SCAN": 0.36, "HISS": 0.51, "r²SCAN": 0.16}, "barrier_on_the_curves_eV": {"HSE06": 0.18, "DD-r²SCAN": 0.14, "HISS": 0.06, "r²SCAN": 0.27}, "Marcus's_barrier_eV": {"HSE06": 0.05, "DD-r²SCAN": 0.04, "HISS": 0.02, "r²SCAN": 0.09}, "absorbed_light_that_frees_the_carrier_eV": {"HSE06": 1.06, "DD-r²SCAN": 1.12, "HISS": 1.38, "r²SCAN": 0.86}, "doubts_on_the_cross_section": "An attractive centre often captures much faster through its hydrogen-like states.", "direct_multiphonon_cross_section_at_300_K_cm²": {"HSE06": 2.4e-17, "DD-r²SCAN": 1.5e-16, "HISS": 3.1e-15, "r²SCAN": 5.4e-19}, "its_range_among_the_hybrids_in_decades": 2.1, "in_HSE06": {"coupling_eV_per_u½Å": 0.0038, "coupling_taken_at": "As_i(0)", "Sommerfeld_factor_at_300_K": 3.2, "coefficient_at_300_K_cm³_per_s": 1.1e-09, "cross_section_cm²": {"150 K": 7.2e-20, "450 K": 1.3e-16}, "its_activation_energy_near_300_K_eV": 0.14}}, "hole_capture": {"reaction": "As_i(0) + h⁺ → As_i(+1)", "centre": "neutral", "energy_released_eV": {"HSE06": 1.04, "DD-r²SCAN": 0.99, "HISS": 1.2, "r²SCAN": 0.8}, "barrier_on_the_curves_eV": {"HSE06": "not found, as the level stops moving", "DD-r²SCAN": "not found, as the level stops moving", "HISS": "not found, as the level stops moving", "r²SCAN": 0.08}, "Marcus's_barrier_eV": {"HSE06": 0.05, "DD-r²SCAN": 0.04, "HISS": 0.06, "r²SCAN": 0.01}, "emitted_light_eV": {"HSE06": 0.29, "DD-r²SCAN": 0.23, "HISS": 0.33, "r²SCAN": 0.1}, "its_width_at_0_K_eV": {"HSE06": 0.07, "DD-r²SCAN": 0.07, "HISS": 0.07, "r²SCAN": 0.07}, "doubts_on_the_cross_section": "In r²SCAN the curves cross close to the minimum at which the coupling was taken, where a coupling that is linear in the move vanishes, so the cross-section may be off tenfold or more, mostly by being too small.", "direct_multiphonon_cross_section_at_300_K_cm²": {"r²SCAN": 4.7e-17}, "in_HSE06": {"coupling_eV_per_u½Å": 0.0044, "coupling_taken_at": "As_i(0)", "Sommerfeld_factor_at_300_K": 1.0}}, "agreement_between_methods": {"the_level_lies": {"in the gap's upper half": "HSE06, DD-r²SCAN, HISS and r²SCAN"}, "the_electron's_capture_is": {"not inverted": "HSE06, DD-r²SCAN, HISS and r²SCAN"}, "the_hole's_capture_is": {"inverted": "HSE06, DD-r²SCAN, HISS and r²SCAN"}, "range_of_λ_among_the_hybrids_as_percent_of_its_mean": 15}, "atoms_in_HSE06": {"orbital_that_takes_the_carrier": "By Löwdin's projections at x = 0.43 and one k-point, which can make like atoms differ, it has 36% on As1 (mostly p), 16% on As3 (mostly p), 6% on As2 (mostly p) and 5% on Ga4 (mostly p), and 6% on the half of the atoms that is furthest from the defect.", "bonds_and_near_distances_that_change_most_Å_from_+1_to_0": ["As3–Ga1 3.483 → 2.484", "As3–As1 2.424 → 3.114", "Ga2–As1 3.044 → 2.705", "As4–Ga1 2.373 → 2.484", "As3–Ga4 2.511 → 2.410", "Ga5–As2 2.511 → 2.424"], "columns": "atom | place at x = 0, in Å from the defect's middle | move to x = 1, in Å | moments at x = 0 and 1, in μB | Bader charges likewise", "nearest_atoms": ["As1 | 0.00 0.00 0.00 | 0.02 0.45 0.56 | 0.00 0.53 | -0.25 -0.37", "Ga1 | -2.16 0.58 -0.58 | 0.55 -0.19 -0.49 | 0.00 0.02 | 0.72 0.72", "As2 | 0.56 2.19 0.88 | 0.20 0.35 0.42 | 0.00 0.03 | -0.60 -0.62", "As3 | 0.56 -0.88 -2.19 | -0.41 -0.04 -0.04 | 0.00 0.05 | -0.60 -0.78", "Ga2 | 1.85 0.65 2.33 | 0.08 -0.03 0.14 | 0.00 0.01 | 0.82 0.85", "Ga3 | 1.85 -2.33 -0.65 | -0.24 0.20 0.03 | 0.00 0.01 | 0.82 0.83", "As4 | -3.05 -0.97 0.97 | 0.28 0.06 -0.28 | 0.00 0.05 | -0.79 -0.78", "Ga4 | -1.19 -2.17 -3.43 | -0.03 -0.17 -0.17 | 0.00 0.02 | 0.80 0.80", "Ga5 | -1.19 3.43 2.17 | 0.00 0.14 0.13 | 0.00 0.02 | 0.80 0.81"]}, "curves_in_HSE06": {"columns": "x | Q in u½Å | the cell's energy in eV above its own minimum, of As_i(+1) | of As_i(0). Brackets mark a point that the curve leaves out, as one charge's electrons are changing their state there or before it, and a dash one that wasn't obtained.", "points": ["-0.73 | -9.81 | 2.595 | –", "-0.55 | -7.37 | 1.409 | (1.907)", "-0.37 | -5.05 | 0.621 | (1.202)", "-0.23 | -3.03 | 0.207 | (0.787)", "0.00 | 0.00 | 0.000 | (0.538)", "0.14 | 1.93 | 0.062 | 0.501", "0.29 | 3.85 | 0.208 | 0.474", "0.43 | 5.78 | 0.377 | 0.422", "0.57 | 7.71 | 0.522 | 0.328", "0.71 | 9.63 | 0.619 | 0.196", "0.86 | 11.56 | 0.675 | 0.063", "1.00 | 13.49 | 0.737 | 0.000", "1.23 | 16.52 | 1.080 | 0.269", "1.33 | 17.87 | 1.444 | 0.630", "1.46 | 19.64 | (2.246) | 1.442", "1.58 | 21.30 | (3.440) | 2.652"]}, "host_crystal": {"primitive_cell_Å": ["2.8340 -2.8341 0.0000", "-2.8340 0.0000 -2.8340", "2.8340 2.8341 0.0000"], "supercell_matrix": [[3, 6, 3], [3, 0, 3], [3, 0, -3]], "nearest_image_Å": 17, "means_over_directions_in_r²SCAN": {"optical_permittivity": 11.67, "static_permittivity": 13.6, "mean_longitudinal_optical_phonon_meV": 36}, "masses_of_one_band_and_valley_in_HSE06": {"electron": {"density_of_states": 0.061, "harmonic_mean": 0.061}, "hole": {"density_of_states": 0.58, "harmonic_mean": 0.13}}}, "notes_on_the_results": {"notes_with_values_in_HSE06_unless_they_name_another_method": ["This As_i(0) lies 0.16 eV above the lowest that was found at that charge, and so is metastable. The level between the two charges' lowest states is at 0.88 eV from the valence band's edge.", "In HSE06, DD-r²SCAN and HISS the level stops moving along the line before it reaches the valence band. An excited state, which an extended curve may follow, or other motions could still take it there, so this doesn't show that holes are captured slowly.", "In HSE06, DD-r²SCAN, HISS and r²SCAN an atom moves by over 0.6 Å, so one straight vibration describes the change only roughly.", "In this host bonds that should be equal can come out slightly unequal. "]}, "run_times": ["HSE06 relaxation and search for lower electronic states in our DFT code, 4 runs (217 atoms): 24 to 56 s each on one H100.", "HSE06 in our DFT code: both charges' relaxations, the points of both curves, and the searches for lower electronic states (217 atoms): 282 s on one H100.", "HSE06 relaxation of the perfect supercell, and band edges in the primitive cell, in our DFT code (216 atoms): 13 s on one H200.", "HSE06 electron–phonon couplings with the band edges in our DFT code (217 atoms): 178 s on one H100.", "DD-r²SCAN in our DFT code: both charges' relaxations, the points of both curves, and the searches for lower electronic states (217 atoms): 424 s on one H100.", "DD-r²SCAN relaxation of the perfect supercell, and band edges in the primitive cell, in our DFT code (216 atoms): 17 s on one H100.", "HISS in our DFT code: both charges' relaxations, the points of both curves, and the searches for lower electronic states (217 atoms): 334 s on one H100.", "HISS relaxation of the perfect supercell, and band edges in the primitive cell, in our DFT code (216 atoms): 24 s on one H100.", "r²SCAN in our DFT code: both charges' relaxations, the points of both curves, and the searches for lower electronic states (217 atoms): 2,815 s on 32 vCPUs (AMD EPYC 9755).", "r²SCAN relaxation of the perfect supercell, and band edges in the primitive cell, in our DFT code (216 atoms): 34 s on 32 vCPUs (AMD EPYC)."]}